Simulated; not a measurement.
{"formula": "Fe5CoGe6", "space_group": "P2/m", "property": "altermagnetism and spin splitting", "method": {"name": "r²SCAN", "program": "dft", "known_error": "Its classing of a given order agreed with a second analysis for all 137 antiferromagnets in our tests, so it is as sure as the calculated order and structure."}, "notes": ["The remaining notes are on the crystal's structure and ground state.", "r²SCAN puts the magnetic metals Cr, Fe and Co too low in energy beside many of their compounds, so one that has been made can seem unstable, most of all where that element is among its competing phases.", "r²SCAN can give a metal moments that are too large, or that the real one lacks, and can choose the wrong order."], "structure": {"cell": {"a": 5.025, "b": 4.044, "c": 8.543, "beta": 90.81}, "sites": [["Fe", "1a", 0, 0, 0], ["Fe", "1c", 0, 0, 0.5], ["Fe", "1d", 0.5, 0, 0], ["Fe", "2m", 0.2358, 0, 0.7513], ["Co", "1g", 0.5, 0, 0.5], ["Ge", "2m", 0.2597, 0, 0.2565], ["Ge", "2n", 0.2494, 0.5, 0.9143], ["Ge", "2n", 0.2529, 0.5, 0.5795]], "relaxed_in": "r²SCAN", "starting_structure": "a calculated one, made by putting other elements into a structure from the Materials Project or the Crystallography Open Database and relaxing it with the learned potential PET-OMat"}, "values": {"is_altermagnet": false, "largest_spin_moment_within_a_sphere_μB": 2.39}, "ground_state": {"method": "r²SCAN", "program": "dft", "energy_above_hull_meV_per_atom": 77, "magnetic_order": "antiferromagnetic"}, "notes_on_the_results": {"notes": ["In the calculated order, spins are parallel out to 2.49 Å, and opposed in all of the Co–Fe2 pairs at 2.51 Å and in none of the Fe1–Fe3 pairs at 2.51 Å. An element's sites are numbered as they come in the structure. The real crystal's pattern can be another.", "It isn't an altermagnet, since a translation takes one spin's atoms to the other's, which makes the two spins' bands the same at every k-point. None of the orders that were searched is one."]}}